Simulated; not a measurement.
{"material": "amorphous LaYO₃ on GaN", "family": "amorphous insulators on GaN and silicon carbide", "design": {"channel": "GaN", "host": "Y", "guest": "La", "share": 0.5, "nitrogen": 0}, "what": "one periodic stack of amorphous LaYO₃ and GaN(0001), with two interfaces", "formula": "Ga120La20Y20H18N120O69", "method": "Quenched from the melt with the learned potential PET-MAD, and partly relaxed in r²SCAN with the channel's inner planes held. The barriers use this stack's line-up, HSE06 edges for the channel, and dielectric-dependent PBE0 edges for the vibrating glass. The channel is two mirrored halves, whose backs are capped with hydrogen and face each other across a gap.", "check_against_measurements": {"summary": "Barriers for holes were compared with 18 photoemission values from three groups, mostly of simple oxides on GaN. A change of insulator within one group's values was 0.63 eV off, against 1.03 eV for predicting no change, but among the metal oxides alone it was hardly better than predicting no change. Barriers for electrons failed the same check (1.6 eV off, no better than no change), and oxynitrides, the interface's own dipole and the other properties are unchecked.", "properties": {"barrier for holes": {"bar": "missed, with an error in a change of 0.63 eV, where 0.5 was allowed and predicting no change gives 1.03", "least_change_taken_as_resolved": "0.65 eV"}}, "failed": {"barrier for electrons": "an error in a change of 1.63 eV, against a bar of 0.50 and 1.60 for predicting no change"}}, "caveats": ["The hybrid's gaps of these glasses can miss those of real films by about 2 eV either way. Silica's is 9.9 eV against a measured 8.9 (Afanas'ev and Stesmans, 2000), and MgO's barriers on GaN are 2.3 eV for holes and 0.1 for electrons, against a measured 1.2 and 2.8 (Supardan and colleagues, 2019)."], "caution": "Some of these results are doubtful; see the notes after them.", "against_photoemission": "This very pair wasn't compared. In the check's La₂O₃ on GaN, the barrier for holes is 0.97 eV below one group's measured value. This design may miss by another amount.", "quench_ps": 13.8, "barriers_ev": {"electrons": 1.465, "holes": 0.767}, "r2scan_gap_at_one_k_point_ev": 2.103, "largest_force_left_ev_angstrom": 0.401, "structure_from_learned_potential": {"lattice_angstrom": [[9.567, 5.524, 0.0], [-9.567, 5.524, 0.0], [0.0, 0.0, 47.416]], "sites_fractional": [["Ga", 0.0083, 0.5045, 0.5928], ["Ga", 0.1687, 0.8282, 0.5889], ["Ga", 0.0021, 0.9958, 0.593], ["Ga", 0.1575, 0.3276, 0.5939], ["Ga", 0.3403, 0.6611, 0.5926], ["Ga", 0.333, 0.1734, 0.5881], ["Ga", 0.5005, 0.4987, 0.5969], ["Ga", 0.6679, 0.8432, 0.5963], ["Ga", 0.4905, 0.9948, 0.5923], ["Ga", 0.665, 0.3297, 0.5841], ["Ga", 0.8291, 0.6671, 0.5822], ["Ga", 0.833, 0.1669, 0.5961], ["N", 0.1736, 0.6635, 0.5772], ["N", 0.3301, 0.0022, 0.5768], ["N", 0.1605, 0.1646, 0.5776], ["N", 0.3329, 0.4898, 0.5795], ["N", 0.5018, 0.834, 0.5787], ["N", 0.5053, 0.3411, 0.5771], ["N", 0.6623, 0.6699, 0.5803], ["N", 0.836, 0.0025, 0.5802], ["N", 0.6644, 0.1619, 0.579], ["N", 0.8344, 0.4998, 0.5785], ["N", 0.0001, 0.8292, 0.5765], ["N", 0.994, 0.3323, 0.5791], ["Ga", 0.1683, 0.6657, 0.5367], ["Ga", 0.3337, 0.0004, 0.5363], ["Ga", 0.1645, 0.1668, 0.5369], ["Ga", 0.3325, 0.4977, 0.5382], ["Ga", 0.5001, 0.8329, 0.5377], ["Ga", 0.4992, 0.3353, 0.5359], ["Ga", 0.6617, 0.6672, 0.5372], ["Ga", 0.8335, 0.0004, 0.5386], ["Ga", 0.667, 0.1631, 0.5368], ["Ga", 0.8356, 0.4995, 0.5353], ["Ga", 0.0026, 0.8361, 0.5354], ["Ga", 0.9993, 0.3322, 0.538], ["N", 0.0, 0.5, 0.5235], ["N", 0.1667, 0.8333, 0.5235], ["N", 0.0, 0.0, 0.5235], ["N", 0.1667, 0.3333, 0.5235], ["N", 0.3333, 0.6667, 0.5235], ["N", 0.3333, 0.1667, 0.5235], ["N", 0.5, 0.5, 0.5235], ["N", 0.6667, 0.8333, 0.5235], ["N", 0.5, 0.0, 0.5235], ["N", 0.6667, 0.3333, 0.5235], ["N", 0.8333, 0.6667, 0.5235], ["N", 0.8333, 0.1667, 0.5235], ["Ga", 0.0, 0.5, 0.4822], ["Ga", 0.1667, 0.8333, 0.4822], ["Ga", 0.0, 0.0, 0.4822], ["Ga", 0.1667, 0.3333, 0.4822], ["Ga", 0.3333, 0.6667, 0.4822], ["Ga", 0.3333, 0.1667, 0.4822], ["Ga", 0.5, 0.5, 0.4822], ["Ga", 0.6667, 0.8333, 0.4822], ["Ga", 0.5, 0.0, 0.4822], ["Ga", 0.6667, 0.3333, 0.4822], ["Ga", 0.8333, 0.6667, 0.4822], ["Ga", 0.8333, 0.1667, 0.4822], ["N", 0.1667, 0.6667, 0.4687], ["N", 0.3333, 1.0, 0.4687], ["N", 0.1667, 0.1667, 0.4687], ["N", 0.3333, 0.5, 0.4687], ["N", 0.5, 0.8333, 0.4687], ["N", 0.5, 0.3333, 0.4687], ["N", 0.6667, 0.6667, 0.4687], ["N", 0.8333, 1.0, 0.4687], ["N", 0.6667, 0.1667, 0.4687], ["N", 0.8333, 0.5, 0.4687], ["N", 0.0, 0.8333, 0.4687], ["N", 1.0, 0.3333, 0.4687], ["Ga", 0.1667, 0.6667, 0.4274], ["Ga", 0.3333, 1.0, 0.4274], ["Ga", 0.1667, 0.1667, 0.4274], ["Ga", 0.3333, 0.5, 0.4274], ["Ga", 0.5, 0.8333, 0.4274], ["Ga", 0.5, 0.3333, 0.4274], ["Ga", 0.6667, 0.6667, 0.4274], ["Ga", 0.8333, 1.0, 0.4274], ["Ga", 0.6667, 0.1667, 0.4274], ["Ga", 0.8333, 0.5, 0.4274], ["Ga", 0.0, 0.8333, 0.4274], ["Ga", 1.0, 0.3333, 0.4274], ["N", 0.0, 0.5, 0.4139], ["N", 0.1667, 0.8333, 0.4139], ["N", 0.0, 0.0, 0.4139], ["N", 0.1667, 0.3333, 0.4139], ["N", 0.3333, 0.6667, 0.4139], ["N", 0.3333, 0.1667, 0.4139], ["N", 0.5, 0.5, 0.4139], ["N", 0.6667, 0.8333, 0.4139], ["N", 0.5, 0.0, 0.4139], ["N", 0.6667, 0.3333, 0.4139], ["N", 0.8333, 0.6667, 0.4139], ["N", 0.8333, 0.1667, 0.4139], ["Ga", 0.0, 0.5, 0.3726], ["Ga", 0.1667, 0.8333, 0.3726], ["Ga", 0.0, 0.0, 0.3726], ["Ga", 0.1667, 0.3333, 0.3726], ["Ga", 0.3333, 0.6667, 0.3726], ["Ga", 0.3333, 0.1667, 0.3726], ["Ga", 0.5, 0.5, 0.3726], ["Ga", 0.6667, 0.8333, 0.3726], ["Ga", 0.5, 0.0, 0.3726], ["Ga", 0.6667, 0.3333, 0.3726], ["Ga", 0.8333, 0.6667, 0.3726], ["Ga", 0.8333, 0.1667, 0.3726], ["N", 0.1667, 0.6667, 0.3591], ["N", 0.3333, 1.0, 0.3591], ["N", 0.1667, 0.1667, 0.3591], ["N", 0.3333, 0.5, 0.3591], ["N", 0.5, 0.8333, 0.3591], ["N", 0.5, 0.3333, 0.3591], ["N", 0.6667, 0.6667, 0.3591], ["N", 0.8333, 1.0, 0.3591], ["N", 0.6667, 0.1667, 0.3591], ["N", 0.8333, 0.5, 0.3591], ["N", 0.0, 0.8333, 0.3591], ["N", 1.0, 0.3333, 0.3591], ["H", 0.3333, 1.0, 0.3376], ["H", 0.1667, 0.1667, 0.3376], ["H", 0.3333, 0.5, 0.3376], ["H", 0.5, 0.8333, 0.3376], ["H", 0.6667, 0.6667, 0.3376], ["H", 0.6667, 0.1667, 0.3376], ["H", 0.8333, 0.5, 0.3376], ["H", 0.0, 0.8333, 0.3376], ["H", 1.0, 0.3333, 0.3376], ["Ga", 0.0048, 0.5043, 0.9991], ["Ga", 0.1614, 0.8337, 0.9989], ["Ga", 0.0033, 0.0037, 0.9992], ["Ga", 0.1717, 0.3385, 0.9986], ["Ga", 0.3388, 0.6721, 0.9981], ["Ga", 0.3359, 0.1717, 0.0104], ["Ga", 0.5027, 0.5054, 0.0002], ["Ga", 0.6765, 0.8365, 0.9978], ["Ga", 0.4998, 0.0034, 0.999], ["Ga", 0.6732, 0.3319, 0.0], ["Ga", 0.8305, 0.6624, 0.9985], ["Ga", 0.8382, 0.1694, 0.9996], ["N", 0.1714, 0.6728, 0.0126], ["N", 0.331, 0.9999, 0.0137], ["N", 0.1679, 0.1708, 0.0144], ["N", 0.3356, 0.5041, 0.0131], ["N", 0.5068, 0.8386, 0.0118], ["N", 0.5067, 0.3374, 0.0137], ["N", 0.669, 0.669, 0.0134], ["N", 0.8386, 0.0038, 0.0133], ["N", 0.668, 0.1651, 0.0134], ["N", 0.8361, 0.5005, 0.0134], ["N", 0.9962, 0.8327, 0.0127], ["N", 0.005, 0.3373, 0.013], ["Ga", 0.1675, 0.667, 0.054], ["Ga", 0.333, 0.9967, 0.0557], ["Ga", 0.1635, 0.1671, 0.0559], ["Ga", 0.3333, 0.5008, 0.0543], ["Ga", 0.5014, 0.8335, 0.0536], ["Ga", 0.5042, 0.3372, 0.0559], ["Ga", 0.6679, 0.6681, 0.0544], ["Ga", 0.8333, 0.0001, 0.0543], ["Ga", 0.6672, 0.1662, 0.0546], ["Ga", 0.8346, 0.5009, 0.0545], ["Ga", 0.999, 0.8328, 0.0541], ["Ga", 0.0005, 0.3341, 0.0543], ["N", 0.0, 0.5, 0.0683], ["N", 0.1667, 0.8333, 0.0683], ["N", 0.0, 0.0, 0.0683], ["N", 0.1667, 0.3333, 0.0683], ["N", 0.3333, 0.6667, 0.0683], ["N", 0.3333, 0.1667, 0.0683], ["N", 0.5, 0.5, 0.0683], ["N", 0.6667, 0.8333, 0.0683], ["N", 0.5, 0.0, 0.0683], ["N", 0.6667, 0.3333, 0.0683], ["N", 0.8333, 0.6667, 0.0683], ["N", 0.8333, 0.1667, 0.0683], ["Ga", 0.0, 0.5, 0.1095], ["Ga", 0.1667, 0.8333, 0.1095], ["Ga", 0.0, 0.0, 0.1095], ["Ga", 0.1667, 0.3333, 0.1095], ["Ga", 0.3333, 0.6667, 0.1095], ["Ga", 0.3333, 0.1667, 0.1095], ["Ga", 0.5, 0.5, 0.1095], ["Ga", 0.6667, 0.8333, 0.1095], ["Ga", 0.5, 0.0, 0.1095], ["Ga", 0.6667, 0.3333, 0.1095], ["Ga", 0.8333, 0.6667, 0.1095], ["Ga", 0.8333, 0.1667, 0.1095], ["N", 0.1667, 0.6667, 0.123], ["N", 0.3333, 1.0, 0.123], ["N", 0.1667, 0.1667, 0.123], ["N", 0.3333, 0.5, 0.123], ["N", 0.5, 0.8333, 0.123], ["N", 0.5, 0.3333, 0.123], ["N", 0.6667, 0.6667, 0.123], ["N", 0.8333, 1.0, 0.123], ["N", 0.6667, 0.1667, 0.123], ["N", 0.8333, 0.5, 0.123], ["N", 0.0, 0.8333, 0.123], ["N", 1.0, 0.3333, 0.123], ["Ga", 0.1667, 0.6667, 0.1643], ["Ga", 0.3333, 1.0, 0.1643], ["Ga", 0.1667, 0.1667, 0.1643], ["Ga", 0.3333, 0.5, 0.1643], ["Ga", 0.5, 0.8333, 0.1643], ["Ga", 0.5, 0.3333, 0.1643], ["Ga", 0.6667, 0.6667, 0.1643], ["Ga", 0.8333, 1.0, 0.1643], ["Ga", 0.6667, 0.1667, 0.1643], ["Ga", 0.8333, 0.5, 0.1643], ["Ga", 0.0, 0.8333, 0.1643], ["Ga", 1.0, 0.3333, 0.1643], ["N", 0.0, 0.5, 0.1778], ["N", 0.1667, 0.8333, 0.1778], ["N", 0.0, 0.0, 0.1778], ["N", 0.1667, 0.3333, 0.1778], ["N", 0.3333, 0.6667, 0.1778], ["N", 0.3333, 0.1667, 0.1778], ["N", 0.5, 0.5, 0.1778], ["N", 0.6667, 0.8333, 0.1778], ["N", 0.5, 0.0, 0.1778], ["N", 0.6667, 0.3333, 0.1778], ["N", 0.8333, 0.6667, 0.1778], ["N", 0.8333, 0.1667, 0.1778], ["Ga", 0.0, 0.5, 0.2191], ["Ga", 0.1667, 0.8333, 0.2191], ["Ga", 0.0, 0.0, 0.2191], ["Ga", 0.1667, 0.3333, 0.2191], ["Ga", 0.3333, 0.6667, 0.2191], ["Ga", 0.3333, 0.1667, 0.2191], ["Ga", 0.5, 0.5, 0.2191], ["Ga", 0.6667, 0.8333, 0.2191], ["Ga", 0.5, 0.0, 0.2191], ["Ga", 0.6667, 0.3333, 0.2191], ["Ga", 0.8333, 0.6667, 0.2191], ["Ga", 0.8333, 0.1667, 0.2191], ["N", 0.1667, 0.6667, 0.2326], ["N", 0.3333, 1.0, 0.2326], ["N", 0.1667, 0.1667, 0.2326], ["N", 0.3333, 0.5, 0.2326], ["N", 0.5, 0.8333, 0.2326], ["N", 0.5, 0.3333, 0.2326], ["N", 0.6667, 0.6667, 0.2326], ["N", 0.8333, 1.0, 0.2326], ["N", 0.6667, 0.1667, 0.2326], ["N", 0.8333, 0.5, 0.2326], ["N", 0.0, 0.8333, 0.2326], ["N", 1.0, 0.3333, 0.2326], ["H", 0.3333, 1.0, 0.2541], ["H", 0.1667, 0.1667, 0.2541], ["H", 0.3333, 0.5, 0.2541], ["H", 0.5, 0.8333, 0.2541], ["H", 0.6667, 0.6667, 0.2541], ["H", 0.6667, 0.1667, 0.2541], ["H", 0.8333, 0.5, 0.2541], ["H", 0.0, 0.8333, 0.2541], ["H", 1.0, 0.3333, 0.2541], ["O", 0.2679, 0.6079, 0.7429], ["O", 0.8429, 0.0152, 0.7549], ["Y", 0.2444, 0.7039, 0.6558], ["O", 0.4953, 0.7497, 0.9057], ["Y", 0.6034, 0.0287, 0.6637], ["O", 0.4428, 0.119, 0.6805], ["O", 0.5756, 0.691, 0.726], ["O", 0.7316, 0.2321, 0.6862], ["O", 0.5207, 0.5013, 0.6357], ["O", 0.8424, 0.1167, 0.8405], ["O", 0.4385, 0.3031, 0.9171], ["La", 0.8153, 0.8042, 0.7296], ["O", 0.1214, 0.4503, 0.9093], ["O", 0.0764, 0.0666, 0.9038], ["Y", 0.3895, 0.6767, 0.8065], ["Y", 0.1933, 0.5102, 0.8642], ["O", 0.2424, 0.3122, 0.7508], ["Y", 0.7653, 0.2244, 0.868], ["O", 0.3714, 0.4526, 0.6957], ["La", 0.9731, 0.3365, 0.8056], ["O", 0.1208, 0.3058, 0.6322], ["O", 0.8153, 0.819, 0.8847], ["La", 0.0278, 0.7886, 0.7934], ["O", 0.4357, 0.8126, 0.6822], ["O", 0.6661, 0.5474, 0.8539], ["O", 0.3473, 0.212, 0.6254], ["La", 0.5654, 0.6963, 0.6689], ["O", 0.3117, 0.9417, 0.9066], ["O", 0.0468, 0.175, 0.8019], ["La", 0.3154, 0.0792, 0.9407], ["O", 0.9493, 0.4084, 0.7478], ["La", 0.3002, 0.2967, 0.8065], ["Y", 0.5926, 0.6988, 0.8716], ["La", 0.3061, 0.9377, 0.8598], ["O", 0.2528, 0.8545, 0.7424], ["O", 0.8492, 0.1783, 0.9608], ["Y", 0.4678, 0.4775, 0.7419], ["La", 0.7882, 0.1632, 0.7291], ["O", 0.3865, 0.4894, 0.8745], ["Y", 0.667, 0.5985, 0.8091], ["O", 0.622, 0.4154, 0.7305], ["Y", 0.0197, 0.1826, 0.9339], ["O", 0.0538, 0.9595, 0.7283], ["O", 0.5063, 0.4974, 0.9618], ["Y", 0.0766, 0.1037, 0.7606], ["O", 0.0343, 0.0278, 0.9607], ["O", 0.8581, 0.5637, 0.8065], ["O", 0.8195, 0.7856, 0.68], ["La", 0.9213, 0.8293, 0.9304], ["O", 0.1638, 0.8134, 0.6271], ["O", 0.6814, 0.323, 0.9608], ["O", 0.5938, 0.7515, 0.8276], ["Y", 0.8908, 0.5983, 0.8643], ["La", 0.4829, 0.3168, 0.8707], ["La", 0.3547, 0.508, 0.9297], ["O", 0.9928, 0.2445, 0.696], ["O", 0.5538, 0.3574, 0.7904], ["La", 0.0033, 0.0117, 0.8595], ["O", 0.8168, 0.1593, 0.9066], ["O", 0.8139, 0.64, 0.9596], ["O", 0.8397, 0.8155, 0.7938], ["Y", 0.6456, 0.4592, 0.9371], ["O", 0.1523, 0.828, 0.683], ["O", 0.711, 0.8516, 0.9592], ["La", 0.0768, 0.6486, 0.7251], ["O", 0.1883, 0.3304, 0.96], ["Y", 0.2612, 0.0111, 0.713], ["O", 0.3626, 0.6442, 0.6303], ["La", 0.7425, 0.9713, 0.8013], ["O", 0.2397, 0.0727, 0.7827], ["O", 0.6757, 0.8683, 0.6346], ["O", 0.2938, 0.7226, 0.8459], ["Y", 0.8617, 0.3511, 0.9338], ["La", 0.936, 0.0427, 0.6668], ["Y", 0.6202, 0.3395, 0.6888], ["O", 0.8991, 0.6551, 0.751], ["O", 0.4744, 0.0148, 0.9606], ["La", 0.9404, 0.7101, 0.6529], ["O", 0.4548, 0.9898, 0.6297], ["La", 0.177, 0.6964, 0.9311], ["O", 0.0123, 0.9543, 0.6299], ["Y", 0.7683, 0.4322, 0.7665], ["O", 0.4986, 0.8858, 0.7862], ["O", 0.0115, 0.5151, 0.9604], ["Y", 0.1741, 0.4143, 0.7176], ["Y", 0.2994, 0.333, 0.6554], ["O", 0.9981, 0.6901, 0.903], ["O", 0.7245, 0.9747, 0.6955], ["O", 0.3476, 0.679, 0.9593], ["Y", 0.9341, 0.3663, 0.6629], ["O", 0.9557, 0.431, 0.8517], ["O", 0.2123, 0.457, 0.8195], ["Y", 0.2738, 0.0218, 0.6478], ["O", 0.7449, 0.3988, 0.8976], ["O", 0.1903, 0.125, 0.6768], ["La", 0.4567, 0.8253, 0.7333], ["O", 0.5372, 0.0835, 0.7377], ["O", 0.0122, 0.5328, 0.6305], ["La", 0.4832, 0.1022, 0.7815], ["O", 0.8278, 0.5007, 0.6745], ["O", 0.5397, 0.1361, 0.8568], ["O", 0.4704, 0.5501, 0.7863], ["O", 0.2702, 0.1508, 0.8479], ["O", 0.7406, 0.2119, 0.785], ["O", 0.8113, 0.1711, 0.6346], ["La", 0.6076, 0.9429, 0.934], ["O", 0.1536, 0.8529, 0.9599], ["O", 0.1236, 0.536, 0.6862], ["O", 0.0489, 0.8239, 0.843]]}, "structure_after_r2scan": {"lattice_angstrom": [[9.567, 5.524, 0.0], [-9.567, 5.524, 0.0], [0.0, 0.0, 47.416]], "sites_fractional": [["Ga", 0.0021, 0.5038, 0.5941], ["Ga", 0.1673, 0.8304, 0.5917], ["Ga", 0.0015, 0.9979, 0.5936], ["Ga", 0.1543, 0.3294, 0.5919], ["Ga", 0.3385, 0.6614, 0.5944], ["Ga", 0.3323, 0.1694, 0.5899], ["Ga", 0.5057, 0.5049, 0.5941], ["Ga", 0.6689, 0.8419, 0.5951], ["Ga", 0.4879, 0.9944, 0.5944], ["Ga", 0.6631, 0.3302, 0.5847], ["Ga", 0.8304, 0.6685, 0.5823], ["Ga", 0.8301, 0.1694, 0.5963], ["N", 0.1708, 0.6646, 0.5791], ["N", 0.3285, 0.0002, 0.5776], ["N", 0.1621, 0.1652, 0.5779], ["N", 0.3332, 0.4941, 0.5791], ["N", 0.4999, 0.8339, 0.5797], ["N", 0.5015, 0.3383, 0.5773], ["N", 0.6651, 0.6727, 0.5783], ["N", 0.8365, 0.0059, 0.5803], ["N", 0.6606, 0.1613, 0.5795], ["N", 0.8318, 0.4997, 0.5779], ["N", 0.0007, 0.832, 0.5771], ["N", 0.99, 0.3344, 0.5787], ["Ga", 0.1683, 0.6662, 0.5379], ["Ga", 0.3333, 0.9999, 0.5371], ["Ga", 0.1653, 0.1666, 0.5373], ["Ga", 0.3326, 0.4991, 0.5381], ["Ga", 0.4994, 0.833, 0.5384], ["Ga", 0.4983, 0.3343, 0.5362], ["Ga", 0.6629, 0.6678, 0.5365], ["Ga", 0.834, 0.0013, 0.5387], ["Ga", 0.6661, 0.1626, 0.5373], ["Ga", 0.8352, 0.4993, 0.5355], ["Ga", 0.0034, 0.8367, 0.536], ["Ga", 0.9981, 0.3328, 0.5379], ["N", 0.0, 0.5, 0.5235], ["N", 0.1667, 0.8333, 0.5235], ["N", 0.0, 0.0, 0.5235], ["N", 0.1667, 0.3333, 0.5235], ["N", 0.3333, 0.6667, 0.5235], ["N", 0.3333, 0.1667, 0.5235], ["N", 0.5, 0.5, 0.5235], ["N", 0.6667, 0.8333, 0.5235], ["N", 0.5, 0.0, 0.5235], ["N", 0.6667, 0.3333, 0.5235], ["N", 0.8333, 0.6667, 0.5235], ["N", 0.8333, 0.1667, 0.5235], ["Ga", 0.0, 0.5, 0.4822], ["Ga", 0.1667, 0.8333, 0.4822], ["Ga", 0.0, 0.0, 0.4822], ["Ga", 0.1667, 0.3333, 0.4822], ["Ga", 0.3333, 0.6667, 0.4822], ["Ga", 0.3333, 0.1667, 0.4822], ["Ga", 0.5, 0.5, 0.4822], ["Ga", 0.6667, 0.8333, 0.4822], ["Ga", 0.5, 0.0, 0.4822], ["Ga", 0.6667, 0.3333, 0.4822], ["Ga", 0.8333, 0.6667, 0.4822], ["Ga", 0.8333, 0.1667, 0.4822], ["N", 0.1667, 0.6667, 0.4687], ["N", 0.3333, 1.0, 0.4687], ["N", 0.1667, 0.1667, 0.4687], ["N", 0.3333, 0.5, 0.4687], ["N", 0.5, 0.8333, 0.4687], ["N", 0.5, 0.3333, 0.4687], ["N", 0.6667, 0.6667, 0.4687], ["N", 0.8333, 1.0, 0.4687], ["N", 0.6667, 0.1667, 0.4687], ["N", 0.8333, 0.5, 0.4687], ["N", 0.0, 0.8333, 0.4687], ["N", 1.0, 0.3333, 0.4687], ["Ga", 0.1667, 0.6667, 0.4274], ["Ga", 0.3333, 1.0, 0.4274], ["Ga", 0.1667, 0.1667, 0.4274], ["Ga", 0.3333, 0.5, 0.4274], ["Ga", 0.5, 0.8333, 0.4274], ["Ga", 0.5, 0.3333, 0.4274], ["Ga", 0.6667, 0.6667, 0.4274], ["Ga", 0.8333, 1.0, 0.4274], ["Ga", 0.6667, 0.1667, 0.4274], ["Ga", 0.8333, 0.5, 0.4274], ["Ga", 0.0, 0.8333, 0.4274], ["Ga", 1.0, 0.3333, 0.4274], ["N", 0.0, 0.5, 0.4139], ["N", 0.1667, 0.8333, 0.4139], ["N", 0.0, 0.0, 0.4139], ["N", 0.1667, 0.3333, 0.4139], ["N", 0.3333, 0.6667, 0.4139], ["N", 0.3333, 0.1667, 0.4139], ["N", 0.5, 0.5, 0.4139], ["N", 0.6667, 0.8333, 0.4139], ["N", 0.5, 0.0, 0.4139], ["N", 0.6667, 0.3333, 0.4139], ["N", 0.8333, 0.6667, 0.4139], ["N", 0.8333, 0.1667, 0.4139], ["Ga", 0.0, 0.5, 0.3726], ["Ga", 0.1667, 0.8333, 0.3726], ["Ga", 0.0, 0.0, 0.3726], ["Ga", 0.1667, 0.3333, 0.3726], ["Ga", 0.3333, 0.6667, 0.3726], ["Ga", 0.3333, 0.1667, 0.3726], ["Ga", 0.5, 0.5, 0.3726], ["Ga", 0.6667, 0.8333, 0.3726], ["Ga", 0.5, 0.0, 0.3726], ["Ga", 0.6667, 0.3333, 0.3726], ["Ga", 0.8333, 0.6667, 0.3726], ["Ga", 0.8333, 0.1667, 0.3726], ["N", 0.1667, 0.6667, 0.3591], ["N", 0.3333, 1.0, 0.3591], ["N", 0.1667, 0.1667, 0.3591], ["N", 0.3333, 0.5, 0.3591], ["N", 0.5, 0.8333, 0.3591], ["N", 0.5, 0.3333, 0.3591], ["N", 0.6667, 0.6667, 0.3591], ["N", 0.8333, 1.0, 0.3591], ["N", 0.6667, 0.1667, 0.3591], ["N", 0.8333, 0.5, 0.3591], ["N", 0.0, 0.8333, 0.3591], ["N", 1.0, 0.3333, 0.3591], ["H", 0.3333, 1.0, 0.3376], ["H", 0.1667, 0.1667, 0.3376], ["H", 0.3333, 0.5, 0.3376], ["H", 0.5, 0.8333, 0.3376], ["H", 0.6667, 0.6667, 0.3376], ["H", 0.6667, 0.1667, 0.3376], ["H", 0.8333, 0.5, 0.3376], ["H", 0.0, 0.8333, 0.3376], ["H", 1.0, 0.3333, 0.3376], ["Ga", 0.004, 0.5019, 0.9988], ["Ga", 0.1613, 0.831, 0.9992], ["Ga", 0.0025, 0.0003, 0.9989], ["Ga", 0.1709, 0.3348, 0.9989], ["Ga", 0.3375, 0.6682, 0.9986], ["Ga", 0.3356, 0.1703, 0.0102], ["Ga", 0.5034, 0.5035, 0.9998], ["Ga", 0.6757, 0.8353, 0.998], ["Ga", 0.5004, 0.0016, 0.9988], ["Ga", 0.6745, 0.3308, 0.9996], ["Ga", 0.8302, 0.6609, 0.9982], ["Ga", 0.8393, 0.1684, 0.9993], ["N", 0.1706, 0.67, 0.0128], ["N", 0.3314, 0.9988, 0.0135], ["N", 0.1668, 0.1674, 0.0146], ["N", 0.336, 0.5007, 0.0133], ["N", 0.5056, 0.8362, 0.012], ["N", 0.5073, 0.3357, 0.0135], ["N", 0.669, 0.6677, 0.0134], ["N", 0.8389, 0.0025, 0.0133], ["N", 0.6691, 0.164, 0.0133], ["N", 0.8362, 0.4993, 0.0134], ["N", 0.9961, 0.8305, 0.0128], ["N", 0.0056, 0.3364, 0.0131], ["Ga", 0.1671, 0.6664, 0.054], ["Ga", 0.333, 0.9966, 0.0555], ["Ga", 0.1632, 0.1667, 0.0558], ["Ga", 0.3333, 0.5003, 0.0542], ["Ga", 0.5013, 0.8333, 0.0536], ["Ga", 0.5043, 0.3371, 0.0556], ["Ga", 0.6679, 0.668, 0.0542], ["Ga", 0.8335, 0.0001, 0.0541], ["Ga", 0.6674, 0.1661, 0.0543], ["Ga", 0.8346, 0.5008, 0.0542], ["Ga", 0.9987, 0.8325, 0.054], ["Ga", 0.0005, 0.3341, 0.0541], ["N", 0.0, 0.5, 0.0683], ["N", 0.1667, 0.8333, 0.0683], ["N", 0.0, 0.0, 0.0683], ["N", 0.1667, 0.3333, 0.0683], ["N", 0.3333, 0.6667, 0.0683], ["N", 0.3333, 0.1667, 0.0683], ["N", 0.5, 0.5, 0.0683], ["N", 0.6667, 0.8333, 0.0683], ["N", 0.5, 0.0, 0.0683], ["N", 0.6667, 0.3333, 0.0683], ["N", 0.8333, 0.6667, 0.0683], ["N", 0.8333, 0.1667, 0.0683], ["Ga", 0.0, 0.5, 0.1095], ["Ga", 0.1667, 0.8333, 0.1095], ["Ga", 0.0, 0.0, 0.1095], ["Ga", 0.1667, 0.3333, 0.1095], ["Ga", 0.3333, 0.6667, 0.1095], ["Ga", 0.3333, 0.1667, 0.1095], ["Ga", 0.5, 0.5, 0.1095], ["Ga", 0.6667, 0.8333, 0.1095], ["Ga", 0.5, 0.0, 0.1095], ["Ga", 0.6667, 0.3333, 0.1095], ["Ga", 0.8333, 0.6667, 0.1095], ["Ga", 0.8333, 0.1667, 0.1095], ["N", 0.1667, 0.6667, 0.123], ["N", 0.3333, 1.0, 0.123], ["N", 0.1667, 0.1667, 0.123], ["N", 0.3333, 0.5, 0.123], ["N", 0.5, 0.8333, 0.123], ["N", 0.5, 0.3333, 0.123], ["N", 0.6667, 0.6667, 0.123], ["N", 0.8333, 1.0, 0.123], ["N", 0.6667, 0.1667, 0.123], ["N", 0.8333, 0.5, 0.123], ["N", 0.0, 0.8333, 0.123], ["N", 1.0, 0.3333, 0.123], ["Ga", 0.1667, 0.6667, 0.1643], ["Ga", 0.3333, 1.0, 0.1643], ["Ga", 0.1667, 0.1667, 0.1643], ["Ga", 0.3333, 0.5, 0.1643], ["Ga", 0.5, 0.8333, 0.1643], ["Ga", 0.5, 0.3333, 0.1643], ["Ga", 0.6667, 0.6667, 0.1643], ["Ga", 0.8333, 1.0, 0.1643], ["Ga", 0.6667, 0.1667, 0.1643], ["Ga", 0.8333, 0.5, 0.1643], ["Ga", 0.0, 0.8333, 0.1643], ["Ga", 1.0, 0.3333, 0.1643], ["N", 0.0, 0.5, 0.1778], ["N", 0.1667, 0.8333, 0.1778], ["N", 0.0, 0.0, 0.1778], ["N", 0.1667, 0.3333, 0.1778], ["N", 0.3333, 0.6667, 0.1778], ["N", 0.3333, 0.1667, 0.1778], ["N", 0.5, 0.5, 0.1778], ["N", 0.6667, 0.8333, 0.1778], ["N", 0.5, 0.0, 0.1778], ["N", 0.6667, 0.3333, 0.1778], ["N", 0.8333, 0.6667, 0.1778], ["N", 0.8333, 0.1667, 0.1778], ["Ga", 0.0, 0.5, 0.2191], ["Ga", 0.1667, 0.8333, 0.2191], ["Ga", 0.0, 0.0, 0.2191], ["Ga", 0.1667, 0.3333, 0.2191], ["Ga", 0.3333, 0.6667, 0.2191], ["Ga", 0.3333, 0.1667, 0.2191], ["Ga", 0.5, 0.5, 0.2191], ["Ga", 0.6667, 0.8333, 0.2191], ["Ga", 0.5, 0.0, 0.2191], ["Ga", 0.6667, 0.3333, 0.2191], ["Ga", 0.8333, 0.6667, 0.2191], ["Ga", 0.8333, 0.1667, 0.2191], ["N", 0.1667, 0.6667, 0.2326], ["N", 0.3333, 1.0, 0.2326], ["N", 0.1667, 0.1667, 0.2326], ["N", 0.3333, 0.5, 0.2326], ["N", 0.5, 0.8333, 0.2326], ["N", 0.5, 0.3333, 0.2326], ["N", 0.6667, 0.6667, 0.2326], ["N", 0.8333, 1.0, 0.2326], ["N", 0.6667, 0.1667, 0.2326], ["N", 0.8333, 0.5, 0.2326], ["N", 0.0, 0.8333, 0.2326], ["N", 1.0, 0.3333, 0.2326], ["H", 0.3333, 1.0, 0.2541], ["H", 0.1667, 0.1667, 0.2541], ["H", 0.3333, 0.5, 0.2541], ["H", 0.5, 0.8333, 0.2541], ["H", 0.6667, 0.6667, 0.2541], ["H", 0.6667, 0.1667, 0.2541], ["H", 0.8333, 0.5, 0.2541], ["H", 0.0, 0.8333, 0.2541], ["H", 1.0, 0.3333, 0.2541], ["O", 0.2687, 0.5457, 0.7347], ["O", 0.8296, 0.9936, 0.7531], ["Y", 0.2166, 0.6911, 0.6573], ["O", 0.4772, 0.7313, 0.9066], ["Y", 0.546, 0.0236, 0.6707], ["O", 0.3958, 0.1011, 0.6869], ["O", 0.5718, 0.6818, 0.7272], ["O", 0.6891, 0.227, 0.6905], ["O", 0.5308, 0.515, 0.6323], ["O", 0.8235, 0.0901, 0.8399], ["O", 0.4374, 0.2965, 0.9177], ["La", 0.8075, 0.7653, 0.7312], ["O", 0.1005, 0.4094, 0.9108], ["O", 0.0687, 0.0529, 0.9031], ["Y", 0.3763, 0.6505, 0.8108], ["Y", 0.1767, 0.4805, 0.8657], ["O", 0.2183, 0.2758, 0.7436], ["Y", 0.7479, 0.1977, 0.868], ["O", 0.4067, 0.4364, 0.6912], ["La", 0.9575, 0.3036, 0.8066], ["O", 0.1234, 0.315, 0.6296], ["O", 0.8021, 0.811, 0.887], ["La", 0.0175, 0.7693, 0.7895], ["O", 0.3949, 0.8, 0.6865], ["O", 0.6611, 0.5364, 0.8568], ["O", 0.3445, 0.1986, 0.6276], ["La", 0.5589, 0.7058, 0.6692], ["O", 0.2998, 0.9277, 0.9072], ["O", 0.033, 0.1386, 0.8031], ["La", 0.3124, 0.0718, 0.9405], ["O", 0.9258, 0.3771, 0.7578], ["La", 0.2919, 0.2687, 0.8077], ["Y", 0.5827, 0.6825, 0.8736], ["La", 0.2854, 0.9126, 0.8603], ["O", 0.2128, 0.7791, 0.7513], ["O", 0.8553, 0.1797, 0.9608], ["Y", 0.432, 0.4694, 0.7422], ["La", 0.758, 0.1373, 0.7298], ["O", 0.3762, 0.4722, 0.8757], ["Y", 0.652, 0.5759, 0.8113], ["O", 0.5917, 0.3956, 0.7378], ["Y", 0.017, 0.1742, 0.9331], ["O", 0.0467, 0.9097, 0.74], ["O", 0.5076, 0.491, 0.9616], ["Y", 0.0597, 0.085, 0.7603], ["O", 0.0329, 0.0183, 0.9606], ["O", 0.8449, 0.5452, 0.8099], ["O", 0.8091, 0.7931, 0.6819], ["La", 0.9253, 0.8222, 0.929], ["O", 0.1498, 0.8163, 0.6299], ["O", 0.6859, 0.3238, 0.9607], ["O", 0.5828, 0.7289, 0.8295], ["Y", 0.8842, 0.5751, 0.862], ["La", 0.4786, 0.2998, 0.8705], ["La", 0.3483, 0.4914, 0.9303], ["O", 0.9425, 0.2279, 0.6973], ["O", 0.5414, 0.33, 0.8018], ["La", 0.9916, 0.9937, 0.8583], ["O", 0.8025, 0.1396, 0.9069], ["O", 0.8113, 0.6383, 0.9596], ["O", 0.8137, 0.7816, 0.7915], ["Y", 0.6476, 0.4541, 0.936], ["O", 0.1237, 0.8129, 0.6864], ["O", 0.7061, 0.8503, 0.9597], ["La", 0.0596, 0.5743, 0.7293], ["O", 0.1873, 0.3171, 0.9608], ["Y", 0.2506, 0.9549, 0.7228], ["O", 0.3489, 0.6399, 0.6327], ["La", 0.727, 0.9412, 0.8002], ["O", 0.2434, 0.061, 0.7823], ["O", 0.6858, 0.8543, 0.6333], ["O", 0.2765, 0.6941, 0.8487], ["Y", 0.8644, 0.3449, 0.9322], ["La", 0.8969, 0.0418, 0.6629], ["Y", 0.5756, 0.3396, 0.6942], ["O", 0.8838, 0.613, 0.7523], ["O", 0.4759, 0.0102, 0.9605], ["La", 0.9133, 0.7028, 0.6548], ["O", 0.4425, 0.9856, 0.6313], ["La", 0.1772, 0.6894, 0.9313], ["O", 0.0071, 0.9593, 0.6311], ["Y", 0.7443, 0.4045, 0.7718], ["O", 0.4813, 0.851, 0.7883], ["O", 0.0084, 0.5103, 0.9603], ["Y", 0.1668, 0.3482, 0.7042], ["Y", 0.3147, 0.3549, 0.648], ["O", 0.9926, 0.6661, 0.9018], ["O", 0.6795, 0.9602, 0.6937], ["O", 0.3393, 0.664, 0.9601], ["Y", 0.8894, 0.36, 0.6651], ["O", 0.942, 0.4017, 0.8525], ["O", 0.1948, 0.428, 0.8214], ["Y", 0.2276, 0.02, 0.6545], ["O", 0.7338, 0.3757, 0.8968], ["O", 0.1588, 0.1684, 0.676], ["La", 0.4378, 0.7879, 0.7356], ["O", 0.48, 0.0285, 0.7399], ["O", 0.9812, 0.5261, 0.6316], ["La", 0.4665, 0.0693, 0.7866], ["O", 0.7904, 0.4952, 0.6779], ["O", 0.5219, 0.1079, 0.8577], ["O", 0.4499, 0.5212, 0.7883], ["O", 0.2597, 0.1326, 0.849], ["O", 0.709, 0.1726, 0.7858], ["O", 0.8037, 0.1746, 0.635], ["La", 0.6021, 0.9325, 0.933], ["O", 0.1539, 0.8434, 0.9603], ["O", 0.1018, 0.5039, 0.6844], ["O", 0.0391, 0.8098, 0.8427]]}, "definitions": "The barrier for holes is the channel's valence edge less the insulator's, and that for electrons is the insulator's conduction edge less the channel's. By our own rule, the glass's valence edge passes over one filled level for every 20 anions, which in oxides usually puts it 0.2 to 0.7 eV under the highest, and with nitrogen can put it further. Its conduction edge passes over up to as many empty levels that are spread over fewer than ten atoms.", "notes_on_the_results": {"known_limit": "Against 12 measured cases on GaN and SiC, ten of this method's conduction edges were within about 0.8 eV, as often high as low. MgO's was about 3 eV too low, and that of an oxide of Al and Ti 1.5 eV too high. So a change in the barrier for electrons between insulators was no better than predicting none. "}, "run_times": ["r²SCAN and HSE06 on the channel's crystal (4 atoms): 11 s on 16 vCPUs (Intel Xeon).", "melt, quench and vibrations of the glass with PET-MAD, 6 runs (95 atoms): 1,310 to 1,797 s each on 4 vCPUs (AMD EPYC).", "r²SCAN relaxation of the glass in the DFT code, 6 runs (95 atoms): 314 to 618 s each on 16 vCPUs (AMD EPYC, Intel Xeon).", "levels of the glass in the DFT code, once with HSE06 and twice with dielectric-dependent PBE0, 6 runs (95 atoms): 247 to 301 s each on 16 vCPUs (AMD EPYC).", "melt and quench of the insulator on the channel with PET-MAD, 10 runs (277 atoms): 703 to 1,420 s each on 16 vCPUs (AMD EPYC, Intel Xeon).", "r²SCAN relaxation of the stack in the DFT code, 10 runs (367 atoms): 525 to 2,185 s each on 16 vCPUs (AMD EPYC, Intel Xeon)."]}